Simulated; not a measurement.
{"formula": "MnFe2InC", "space_group": "C2/m", "property": "electric field gradients and quadrupole couplings", "method": {"name": "r²SCAN", "program": "dft", "known_error": "In our tests on 74 crystals, none a known magnet or with a U, 83 quadrupole couplings lay typically 10% from the measured ones, but small ones can be far off, and in four salts with nearly degenerate d orbitals Fe's Mössbauer splittings were mostly 1.6 to 3 times too large."}, "notes": ["The gradients are for atoms at rest. Vzz is the tensor's principal value of largest size. A coupling is the size of eQVzz/h, for the isotope's tabulated quadrupole moment Q (Stone, IAEA, INDC(NDS)-0833, 2021).", "Spin–orbit coupling is left out, which can move the gradients at and beside In. In our tests it moved some heavy elements' by next to nothing, and Bi's in Bi₂Se₃ by over half.", "The gradients are those of the magnetic state, whose order, uneven filling of the orbitals or slight distortion can give a site a gradient or an asymmetry that the structure's symmetry forbids. Where it makes a site's atoms differ, the largest is given. An NQR line leaves out the hyperfine field of that order, which would split it.", "The remaining notes are on the crystal's structure and ground state.", "r²SCAN puts the magnetic metals Cr, Fe and Co too low in energy beside many of their compounds, so one that has been made can seem unstable, most of all where that element is among its competing phases.", "r²SCAN can give a metal moments that are too large, or that the real one lacks, and can choose the wrong order."], "caution": "Some of these results are doubtful; see the notes after them.", "structure": {"cell": {"a": 5.741, "b": 5.453, "c": 4.045, "beta": 92.51}, "sites": [["Mn", "2a", 0, 0, 0], ["Fe", "4f", 0.25, 0.25, 0.5], ["In", "2b", 0, 0.5, 0], ["C", "2c", 0, 0, 0.5]], "relaxed_in": "r²SCAN", "starting_structure": "a calculated one from the Alexandria database"}, "values": {"sites": {"Mn": {"Vzz_1e21_V_per_m2": -9.8, "asymmetry": 0.26, "isotope": "55Mn", "quadrupole_coupling_size_MHz": 78.2, "highest_NQR_line_MHz": 23.2}, "Fe": {"Vzz_1e21_V_per_m2": -8.5, "asymmetry": 0.39}, "In": {"Vzz_1e21_V_per_m2": -4.45, "asymmetry": 0.43, "Vzz_axis": "along b (towards a neighbouring Mn)", "isotope": "115In", "quadrupole_coupling_size_MHz": 83.0, "highest_NQR_line_MHz": 13.6}, "C": {"Vzz_1e21_V_per_m2": 0.21, "asymmetry": 0.44}}}, "ground_state": {"method": "r²SCAN", "program": "dft", "energy_above_hull_meV_per_atom": 68, "magnetic_order": "antiferromagnetic"}, "notes_on_the_results": {"notes": ["By Löwdin's projections, In's p orbital along the axis of Vzz holds 0.93 electrons, and the two across it 0.90 each on average. These counts move charge from anions to cations, so they compare only between sites with like neighbours, and to about 0.03 electron. In our tests an imbalance of under 0.2 electron followed the gradient poorly.", "At Mn, Fe and C, a coarser mesh of k-points may change the gradient by up to a quarter, or by 0.04 × 10²¹ V/m² where it is small.", "The remaining notes are on the crystal's structure and ground state.", "The crystal's relaxation began in space group P4/mmm with 5 atoms in the primitive cell, and didn't keep that symmetry."]}, "run_times": {"this_property": ["r²SCAN single point with electric field gradients, 2 runs (10 atoms, spin-polarised): 2.3 min (1,584 k-points) and 3.5 min (3,150 k-points) on 16 vCPUs (Intel Xeon).", "r²SCAN single point (10 atoms, 700 k-points, spin-polarised): 1.7 min on 16 vCPUs (Intel Xeon).", "Together these used 2.0 vCPU-hours."]}}